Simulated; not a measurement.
{"fragment": "CH2CNH", "formula": "C2H3N", "face": "RuAl(110)", "about": "Part of a network of reactions for the thermal atomic layer deposition of RuAl on itself. The slab was cut from the crystal at rev-vdW-DF2's lattice (a = 2.993 Å), and is 6.3 Å thick, with its lowest 50% of atoms held and Al and Ru outermost. In rev-vdW-DF2 its surface energy is 42% above that of the lowest face that was tried, (100), at chemical potentials midway between those of the film's equilibria with its two neighbouring solids. In rev-vdW-DF2's tests of this slab with Cl, CO and an adatom, a finer k-mesh than the energies' moved an energy of adsorption by up to 0.007 eV (0.4%), a wider cell (where the site was the same) by 0.01 eV (0.6%), and more held layers by 0.05 eV (2.7%), where the percentages are of those energies' mean size. The clean slab has no moment in rev-vdW-DF2, but r²SCAN+rVV10 has a magnetic state that is 1 meV an atom lower, which isn't used.", "method": "Plane-wave PAW DFT. rev-vdW-DF2 made the structures and vibrations, from starts that learned potentials proposed, and r²SCAN+rVV10, optB88-vdW and RPBE are single points on those structures. optB88-vdW is close kin to rev-vdW-DF2, so their agreement shows little, and RPBE has no dispersion, so it binds large fragments too weakly. A star marks what is adsorbed. Each fragment is alone in its cell on a clean face, where a film that grows is crowded and rough. Energies are electronic, with no zero-point energy unless they say so. The slab is Al32Ru32, with its lowest 32 atoms held, in a cell of 1.01 nm² by 22.5 Å, with a dipole correction. Its k-mesh is 2×2 shifted for structures and 3×3 for energies, which are extrapolated from a Gaussian smearing of 0.2 eV. Each energy had a search for lower electronic states. rev-vdW-DF2's also tested for a magnet, and the other methods have spin only where it found one. Free molecules and solids were relaxed in rev-vdW-DF2 too, in cells and meshes of their own, and each method has one cutoff for them and the slab. Atoms count as bonded within 1.22 times the sum of their covalent radii plus 0.1 Å, and hollows of different stacking aren't told apart. Wavenumbers are with the slab held still, so by the reduced mass the stretch of a bond to one of its atoms is too low, by up to about half where that atom is much the lighter.", "search": "The learned potential PET-MAD relaxed 112 starts, which were made by docking it at random sites. It then tried 64 changes to the lowest. Another learned potential relaxed 144 more starts. DFT relaxed 3 of the proposed structures.", "known_errors": ["Against 9 binding energies of H, O and small molecules on Ru, Rh and Ir, derived from measurements, the mean absolute error was 0.33 eV (29% of the mean size) in rev-vdW-DF2, 0.49 (43%) in r²SCAN+rVV10, 0.33 (29%) in optB88-vdW and 0.29 (25%) in RPBE. In rev-vdW-DF2, all of them were too strong. RPBE's error is mostly that of NH₃ and two alkanes, which it binds too weakly or not at all. In rev-vdW-DF2, 7 differences between them of over 0.2 eV (0.61 on average) were 25% off, and 100% had the right sign. So rev-vdW-DF2 missed our pass mark (0.2 eV and 25%, with differences under 50% off and 85% right in sign). Trends between faces are barely tested. No measured case had a halogen, a precursor or a large ligand, or was on Mo or a compound.", "A random 75 early fragments were searched again, about three times as hard and from another seed. In rev-vdW-DF2 that found a state over 0.1 eV lower (3% of a mean formation energy) in 6 of them, by at most 0.8 eV. The larger ones among them had had about 50 to 65 starts on PET-MAD, where later ones have 112."], "adsorption_energy_eV": {"reaction": "CH2CNH(g) → CH2CNH*", "rev-vdW-DF2": -2.61, "r²SCAN+rVV10": -2.86, "optB88-vdW": -2.49, "RPBE": -1.58, "range": "1.28 eV, 54% of their mean size (0.37 eV without RPBE)", "signs": "agree"}, "formation_energy_eV": {"reaction": "2 CH4(g) + NH3(g) → CH2CNH* + 4 H2(g)", "rev-vdW-DF2": 1.7, "r²SCAN+rVV10": 1.92, "optB88-vdW": 1.74, "RPBE": 2.85, "range": "1.15 eV, 56% of their mean size (0.22 eV without RPBE)", "signs": "agree"}, "desorption": {"about": "Whole, by detailed balance with an ideal gas, assuming that every collision sticks with no barrier, on 15 sites a nm². It may react sooner. The adsorbate's atoms vibrate harmonically on a rigid slab, with imaginary modes and those under 50 cm⁻¹ raised to that, which understates the entropy of what is loosely bound.", "°C": [200, 300, 400], "rev-vdW-DF2_zero_point_change_on_adsorbing_eV": 0.08, "free_energy_of_adsorption_at_10_Pa_eV": {"rev-vdW-DF2": [-1.19, -0.91, -0.62], "r²SCAN+rVV10": [-1.44, -1.16, -0.88], "optB88-vdW": [-1.08, -0.79, -0.51], "RPBE": [-0.16, 0.12, 0.4]}, "log10_rate_constant_per_s": {"rev-vdW-DF2": [-8.6, -3.9, -0.7], "r²SCAN+rVV10": [-11.2, -6.1, -2.5], "optB88-vdW": [-7.4, -2.9, 0.2], "RPBE": [2.3, 5.1, 7.0], "range": [13.5, 11.2, 9.5], "range_without_RPBE": [3.8, 3.2, 2.7]}}, "in_rev-vdW-DF2": {"bonded": "C to 1 Ru; C to 2 Ru; N to 1 Al and 1 Ru", "bonds_to_the_slab_Å": {"C1–Ru(s)": [2.29], "C4–Ru(s)": [2.04, 2.08], "N5–Al(s)": [1.93], "N5–Ru(s)": [2.23]}, "own_bonds_Å": {"C1–H2": 1.09, "C1–H3": 1.09, "C1–C4": 1.41, "C4–N5": 1.39, "N5–H6": 1.03}, "bader_charge_e": -0.92, "bader_charges_e": {"C1": -0.12, "H2": 0.04, "H3": 0.04, "C4": 0.06, "N5": -1.32, "H6": 0.38}, "work_function_eV": {"clean": 4.91, "with_it": 4.45}, "d_band_centre_of_the_bonded_atoms_when_clean_eV": -0.83, "largest_move_of_a_slab_atom_Å": 0.19, "wavenumbers_cm-1": "135 220 277 302 387 427 545 661 689 840 910 1018 1169 1362 1448 3019 3108 3352", "poses_and_their_eV_above_it_on_the_structures_mesh": [["C to 1 Ru; C to 2 Ru; N to 1 Al and 1 Ru", 0.0], ["C to 1 Ru; C to 2 Ru; N to 1 Al and 1 Ru", 0.14], ["C to 1 Ru (×2); N to 1 Ru", 0.28]], "structure_Å": "C1 0.00 0.00 2.29; H2 -0.85 0.64 2.52; H3 0.83 0.04 3.00; C4 -0.15 -1.17 1.52; N5 0.46 -2.42 1.61; H6 0.35 -2.94 2.49; Ru(s) 0.53 0.15 0.07; Ru(s) -1.19 -2.23 0.12; Al(s) 1.57 -2.45 0.04"}, "run_times": ["a search for a fragment's poses with the learned potential PET-MAD (70 atoms): 420 s on 16 vCPUs (Intel Xeon).", "relaxations with a learned potential, and not DFT (70 atoms): 17 s on one shared H100.", "rev-vdW-DF2 relaxation of a slab, 4 runs (64 to 70 atoms): 22 to 75 s each on 16 vCPUs (AMD EPYC, Intel Xeon).", "rev-vdW-DF2 single point on a slab, with a search for lower electronic states, 3 runs (64 to 70 atoms): 40 to 566 s each on 16 vCPUs (Intel Xeon).", "r²SCAN+rVV10 single point on a slab, with a search for lower electronic states, 2 runs (64 to 70 atoms): 60 to 71 s each on 16 vCPUs (AMD EPYC).", "optB88-vdW single point on a slab, with a search for lower electronic states, 2 runs (64 to 70 atoms): 61 to 116 s each on 16 vCPUs (Intel Xeon).", "RPBE single point on a slab, with a search for lower electronic states, 2 runs (64 to 70 atoms): 22 s each on 16 vCPUs (AMD EPYC, Intel Xeon).", "rev-vdW-DF2 force constants of an adsorbate by finite differences in the DFT code (70 atoms): 311 s on 16 vCPUs (AMD EPYC)."]}